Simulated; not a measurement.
{"step": "Ni(iPr-amd)* → Ni* + iPr-amd*", "abbreviations": {"iPr-amd": "N,N'-diisopropylacetamidinate, C8H17N2"}, "face": "NiSi(111)", "about": "Part of a network of reactions for the thermal atomic layer deposition of NiSi on itself. The slab was cut from the crystal at rev-vdW-DF2's lattice (a = 5.156, b = 3.364, c = 5.600 Å), and is 8.2 Å thick, with its lowest 57% of atoms held and Ni and Si outermost. In rev-vdW-DF2 it had the lowest surface energy, by only 1 to 3%, of 39 endings of 9 low-index faces that aren't polar, each in its smallest cell, at chemical potentials midway between those of the film's equilibria with its two neighbouring solids. In rev-vdW-DF2's tests of this slab with Cl, CO and an adatom, a finer k-mesh than the energies' moved an energy of adsorption by up to 0.01 eV (0.8%), a wider cell (where the site was the same) by 0.009 eV (0.7%), and more held layers by 0.03 eV (2.3%), where the percentages are of those energies' mean size.", "method": "Plane-wave PAW DFT in our DFT code. rev-vdW-DF2 made the structures and vibrations, from starts that learned potentials proposed, and r²SCAN+rVV10, optB88-vdW and RPBE are single points on those structures. optB88-vdW is close kin to rev-vdW-DF2, so their agreement shows little, and RPBE has no dispersion, so it binds large fragments too weakly. A star marks what is adsorbed. Each fragment is alone in its cell on a clean face, where a film that grows is crowded and rough. Energies are electronic, with no zero-point energy unless they say so. The slab is Ni56Si64, with its lowest 68 atoms held, in a cell of 1.54 nm² by 27.5 Å, with a dipole correction. Its k-mesh is 2×2 shifted for structures and 3×3 shifted for energies, which are extrapolated from a Gaussian smearing of 0.2 eV. Each energy had a search for lower electronic states. rev-vdW-DF2's also tested for a magnet, and the other methods have spin only where it found one. Wavenumbers are with the slab held still, so by the reduced mass the stretch of a bond to one of its atoms is too low, by up to about half where that atom is much the lighter. Reactants and products are each at their lowest found, and apart, from runs that aren't among those timed here. Atoms count as bonded within 1.22 times the sum of their covalent radii plus 0.1 Å, and hollows of different stacking aren't told apart.", "search": "The learned potential PET-MAD began 32 scans, and refined the lowest, which it also tried at 24 other places. Another learned potential climbed from 32 copies of the lowest tops. DFT tried 3 of the lowest paths, and a lower one may exist. Moves between sites and conformers are taken to be faster than the step. One calculator jumped between all these structures, which is the likely cause of any warning on its trajectory's energy.", "known_errors": ["Against 15 barriers of small molecules on Ru, Rh, Ir and NiAl, derived from measurements (three are those of functionals that match molecular beams, one of them RPBE), the mean absolute error was 0.41 eV (46% of the mean size) in rev-vdW-DF2, 0.50 (55%) in r²SCAN+rVV10, 0.35 (39%) in optB88-vdW and 0.16 (18%) in RPBE. On average rev-vdW-DF2 put the 7 from the gas 0.56 eV (77%) too low, the 5 splittings on the surface 0.29 eV (31%) too low and the 3 recombinations 0.28 eV (22%) too high. In rev-vdW-DF2, 29 differences between them of over 0.2 eV (0.87 on average) were 58% off, and 86% had the right sign. So rev-vdW-DF2 missed our pass mark (0.2 eV and 25%, with differences under 50% off and 85% right in sign). RPBE met it. Trends between faces are barely tested. No measured case had a halogen, a precursor or a large ligand, or was on Mo or a silicide.", "In all 26 whole reactions that were checked against tabulated enthalpies (of metal halides, carbonyls and RuO₄), all four methods put the way from the gaseous precursor to the film too far uphill, by a mean 1.6 to 1.9 eV a molecule (47% to 57% of the mean size). Their spread doesn't show this error, and how it's shared among the steps is unknown.", "A random 162 steps were searched again on PET-MAD alone, about three times as hard and from another seed. In rev-vdW-DF2 its top was over 0.1 eV lower (about 14% of a typical barrier) in 24, and that much higher in 11. Only 10 of the lower ones were converged saddles that lead to the products, and those were at most 0.5 eV lower.", "As a test of the program alone, VASP made r²SCAN+rVV10 single points on the same structures for 1099 steps of smaller fragments without spin. Its barriers differed from our DFT code's by a mean 0.004 eV (0.6% of their mean size), and by at most 0.03."], "outcome": "The top is a saddle that was converged on DFT's forces, with a negative curvature along its mode. DFT relaxations from its two sides gave the structures before and after it. Those could stop at 0.05 eV/Å, so either may be a shelf and no true minimum. It's the highest point of a path of several stages, not all of which DFT followed. The reactants are still whole on both sides of this saddle, so it only changes how they're bound. A further search went on from there towards the products, and its top lies 0.12 eV lower in rev-vdW-DF2.", "top_above_the_reactants_eV": {"r²SCAN+rVV10": 1.36, "optB88-vdW": 1.2, "RPBE": 1.37}, "reaction_energy_eV": {"rev-vdW-DF2": -0.06, "r²SCAN+rVV10": -0.13, "optB88-vdW": -0.05, "RPBE": 0.33, "range": "0.46 eV, 323% of their mean size (0.08 eV without RPBE)", "signs": "differ, but only by RPBE's"}, "rates": {"about": "By transition-state theory, at kT/h over the highest in free energy of the top and the two sides, with no tunnelling, diffusion or count of equivalent paths. Where two fragments meet, a constant is per site, and is to be multiplied by both coverages. The adsorbate's atoms vibrate harmonically on a rigid slab, with imaginary modes and those under 50 cm⁻¹ raised to that, which understates the entropy of what is loosely bound.", "°C": [200, 300, 400], "forward": {"rev-vdW-DF2_zero_point_change_to_the_top_eV": -0.04, "rev-vdW-DF2_prefactor_over_the_top_at_300_°C_per_s": "3.3e+12", "log10_rate_constant_per_s": {"rev-vdW-DF2": [0.0, 2.2, 3.8], "r²SCAN+rVV10": [-1.6, 0.9, 2.7], "optB88-vdW": [0.2, 2.4, 3.9], "RPBE": [-1.6, 0.9, 2.6], "range": [1.8, 1.5, 1.3], "range_without_RPBE": [1.8, 1.5, 1.2]}}, "backward": {"rev-vdW-DF2_zero_point_change_to_the_top_eV": 0.0, "rev-vdW-DF2_prefactor_over_the_top_at_300_°C_per_s": "2.5e+13", "log10_rate_constant_per_s": {"rev-vdW-DF2": [-0.1, 2.3, 3.9], "r²SCAN+rVV10": [-2.5, 0.3, 2.3], "optB88-vdW": [0.1, 2.4, 4.1], "RPBE": [2.3, 4.3, 5.7], "range": [4.8, 4.0, 3.4], "range_without_RPBE": [2.6, 2.1, 1.8]}}}, "in_rev-vdW-DF2": {"apart": {"Ni(iPr-amd)*": "Ni to 2 Ni and 3 Si; N to 1 Si", "Ni*": "Ni to 3 Ni and 3 Si", "iPr-amd*": "C to 1 Si; N to 1 Si (×2)"}, "along_the_path": {"before": {"parting_Ni1–N7_Å": 1.93, "bonded": "Ni to 2 Ni and 3 Si; N to 1 Si"}, "top": {"eV_against_the_top_on_the_structures_mesh": 0.0, "parting_Ni1–N7_Å": 2.53, "bonded": "Ni to 2 Ni and 3 Si; N to 1 Si (×2)"}, "after": {"eV_against_the_top_on_the_structures_mesh": -0.33, "parting_Ni1–N7_Å": 3.16, "bonded": "Ni to 3 Ni and 3 Si; N to 1 Si (×2)"}}, "at_the_top": {"bonds_to_the_slab_Å": {"Ni1–Si(s)": [2.23, 2.24, 2.35], "Ni1–Ni(s)": [2.46, 2.67], "N7–Si(s)": [2.31], "N18–Si(s)": [1.86]}, "own_bonds_Å": {"C2–C6": 1.51, "C6–N7": 1.35, "N7–C8": 1.5, "C8–C10": 1.53, "C8–C14": 1.52, "C6–N18": 1.35, "N18–C19": 1.49, "C19–C21": 1.53, "C19–C25": 1.53}, "bader_charge_e": -0.96, "bader_charges_e": {"Ni1": -0.23, "C2": 0.02, "C6": 0.98, "N7": -1.13, "C8": 0.32, "C10": 0.01, "C14": 0.01, "N18": -1.38, "C19": 0.31, "C21": 0.01, "C25": 0.03}, "work_function_eV": {"clean": 4.92, "with_it": 3.79}, "d_band_centre_of_the_bonded_atoms_when_clean_eV": -2.1, "largest_move_of_a_slab_atom_Å": 0.47, "wavenumbers_cm-1": "86i 34 62 66 87 101 126 136 147 152 167 193 199 207 210 224 236 254 259 284 328 376 408 428 457 485 506 568 670 766 802 869 894 899 906 926 932 993 1004 1026 1091 1107 1114 1123 1158 1162 1260 1300 1311 1342 1348 1350 1358 1364 1368 1369 1408 1417 1420 1425 1430 1434 1442 1442 1452 1459 1466 2690 2929 2932 2935 2943 2962 2971 2993 2996 3004 3007 3008 3009 3013 3024 3032 3120", "structure_Å": "Ni1 0.00 0.00 0.47; C2 2.06 -1.61 4.10; H3 1.36 -1.18 4.83; H4 2.11 -2.68 4.28; H5 3.06 -1.19 4.30; C6 1.66 -1.31 2.68; N7 1.92 -0.11 2.11; C8 2.31 0.96 3.09; H9 1.97 0.63 4.08; C10 3.82 1.18 3.17; H11 4.38 0.24 3.30; H12 4.06 1.84 4.02; H13 4.21 1.67 2.26; C14 1.56 2.26 2.82; H15 0.48 2.08 2.75; H16 1.89 2.75 1.90; H17 1.74 2.96 3.65; N18 1.05 -2.28 1.96; C19 0.50 -3.53 2.56; H20 -0.08 -3.95 1.70; C21 1.53 -4.61 2.90; H22 2.35 -4.62 2.17; H23 1.95 -4.52 3.91; H24 1.03 -5.60 2.84; C25 -0.55 -3.28 3.64; H26 -1.27 -2.51 3.31; H27 -1.11 -4.21 3.81; H28 -0.12 -2.97 4.60; Ni(s) 1.47 -0.39 -1.46; Si(s) 0.75 1.77 -0.67; Si(s) -2.11 -0.34 -0.16; Ni(s) -1.65 1.98 -0.23; Si(s) 0.87 -2.16 0.11; Si(s) 3.11 0.01 0.14"}}, "notes": ["Whatever has over nine atoms other than H is in a wider cell than the rest. Each energy is taken against its own cell's clean slab."], "run_times": ["a search for a fragment's poses with the learned potential PET-MAD (148 atoms): 2,140 s on 16 vCPUs (Intel Xeon).", "a search for a step's saddles with the learned potential PET-MAD, 2 runs (148 atoms): 3,122 to 5,214 s each on 16 vCPUs (Intel Xeon).", "rev-vdW-DF2 search for a saddle and its ends in our DFT code, with the learned potential PET-MAD choosing the steps, 3 runs (148 atoms): 1,656 to 3,149 s each on 16 vCPUs (AMD EPYC, Intel Xeon).", "rev-vdW-DF2 relaxation of a slab in our DFT code (120 atoms): 55 s on 16 vCPUs (AMD EPYC).", "rev-vdW-DF2 single point on a slab in our DFT code, with a search for lower electronic states, 3 runs (120 to 148 atoms): 36 to 757 s each on 16 vCPUs (AMD EPYC).", "r²SCAN+rVV10 single point on a slab in our DFT code, with a search for lower electronic states, 2 runs (120 to 148 atoms): 214 to 484 s each on 16 vCPUs (AMD EPYC, Intel Xeon).", "optB88-vdW single point on a slab in our DFT code, with a search for lower electronic states, 2 runs (120 to 148 atoms): 69 to 104 s each on 16 vCPUs (AMD EPYC).", "RPBE single point on a slab in our DFT code, with a search for lower electronic states, 2 runs (120 to 148 atoms): 54 to 233 s each on 16 vCPUs (AMD EPYC, Intel Xeon).", "searches for saddles and their ends with a learned potential, and not DFT (148 atoms): 82 s on one shared H100.", "rev-vdW-DF2 force constants of an adsorbate by finite differences in our DFT code, 5 runs (148 atoms): 1,480 to 3,247 s each on 16 vCPUs (Intel Xeon)."]}